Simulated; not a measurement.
{"formula": "Na2CO3", "space_group": "C2/m", "property": "Seebeck coefficient against doping and temperature", "of": {"carriers": "holes"}, "method": {"name": "Boltzmann equation at a constant relaxation time, on r²SCAN's bands with spin–orbit coupling", "program": "The DFT code and BoltzTraP2 26.3.1", "known_error": "In our only tests with gaps over 1 eV in r²SCAN, on three oxides and TiCoSb, whose gaps reach 2.2 eV, it fell short of all 14 measured coefficients, typically by a third."}, "notes": ["BoltzTraP2 interpolated the bands from 155 k-points that symmetry leaves distinct, and misses further points near the edges by about 1 meV.", "Each mass is that of one parabolic band with as many holes and the same conductivity or Seebeck coefficient.", "While one sign of carrier conducts, the coefficient depends on how the relaxation time changes with energy, and not on its length. The second set of values has scattering in proportion to the density of states, which in doped crystals missed measurements by more, nearly always falling short, and sometimes had the wrong sign.", "Doping only moves the Fermi level in the static crystal's bands, which is crude at 10²¹ per cm³. Phonon drag and polarons are left out, and whether the crystal can be so doped or so heated isn't calculated.", "The remaining notes are on the crystal's structure and ground state.", "The gap in r²SCAN is typically 20 to 30% too narrow, by our tests."], "caution": "Some of these results are doubtful; see the notes after them.", "values": {"net_doping_per_cm3": [1e+18, 1e+19, 1e+20, 1e+21], "seebeck_coefficient_microvolt_per_K": {"300 K": [691, 493, 297, 121], "600 K": [775, 576, 379, 188], "900 K": [814, 616, 418, 222]}, "seebeck_coefficient_with_scattering_by_density_of_states_microvolt_per_K": {"300 K": [646, 448, 253, 85], "600 K": [727, 529, 331, 142], "900 K": [770, 572, 374, 179]}, "seebeck_coefficient_by_axis_microvolt_per_K": {"best conducting": {"300 K": [694, 496, 300, 121], "600 K": [776, 577, 380, 188], "900 K": [815, 617, 419, 223]}, "second": {"300 K": [689, 491, 295, 123], "600 K": [776, 577, 380, 189], "900 K": [814, 616, 418, 222]}, "third": {"300 K": [668, 469, 271, 94], "600 K": [741, 543, 345, 155], "900 K": [784, 586, 388, 193]}}, "conductivity_over_relaxation_time_1e18_per_ohm_m_s": {"300 K": [0.0081, 0.081, 0.8, 7.4], "600 K": [0.0069, 0.069, 0.69, 6.5], "900 K": [0.0057, 0.057, 0.57, 5.4]}, "conductivity_over_relaxation_time_by_axis_1e18_per_ohm_m_s": {"best conducting": {"300 K": [0.014, 0.14, 1.4, 13], "600 K": [0.012, 0.12, 1.2, 11], "900 K": [0.01, 0.1, 1.0, 9.5]}, "second": {"300 K": [0.0095, 0.095, 0.94, 8.5], "600 K": [0.0081, 0.081, 0.8, 7.6], "900 K": [0.0067, 0.067, 0.67, 6.3]}, "third": {"300 K": [0.00077, 0.0077, 0.075, 0.54], "600 K": [0.00052, 0.0051, 0.05, 0.42], "900 K": [0.00037, 0.0037, 0.036, 0.32]}}, "fermi_level_below_the_valence_band_top_eV": {"300 K": [-0.15, -0.09, -0.03, 0.06], "600 K": [-0.35, -0.23, -0.11, 0.03], "900 K": [-0.57, -0.4, -0.22, -0.02]}, "conductivity_mass_in_electron_masses": {"300 K": [3.5, 3.5, 3.5, 3.8], "600 K": [4.1, 4.1, 4.1, 4.4], "900 K": [4.9, 4.9, 5.0, 5.2]}, "seebeck_mass_in_electron_masses": {"300 K": [4.6, 4.6, 4.6, 4.6], "600 K": [4.4, 4.4, 4.4, 4.3], "900 K": [4.0, 4.0, 4.0, 3.9]}, "highest_power_factor_over_relaxation_time_1e10_W_per_m_K2_s": {"300 K": 11, "600 K": 23, "900 K": 26}, "doping_at_that_power_factor_per_cm3": {"300 K": 7e+20, "600 K": 1e+21, "900 K": 1e+21}, "seebeck_coefficient_at_that_power_factor_microvolt_per_K": {"300 K": 147, "600 K": 188, "900 K": 222}, "gap_of_these_bands_eV": 4.84}, "structure": {"cell": {"a": 8.813, "b": 5.276, "c": 5.949, "beta": 103.11}, "sites": [["Na", "2a", 0, 0, 0], ["Na", "2c", 0, 0, 0.5], ["Na", "4i", 0.3312, 0, 0.2603], ["C", "4i", 0.3361, 0, 0.7504], ["O", "4i", 0.2125, 0, 0.8312], ["O", "8j", 0.1017, 0.2892, 0.2914]], "relaxed_in": "r²SCAN", "starting_structure": "a calculated one from the Materials Project"}, "ground_state": {"method": "r²SCAN", "program": "dft", "energy_above_hull_meV_per_atom": 0, "magnetic_order": "none"}, "notes_on_the_results": {"notes": ["The bands have a gap of 4.84 eV, against a gap of 4.84 eV without spin–orbit coupling.", "Within 0.3 eV of their top, the valence bands have maxima at the zone-boundary point k = (0, 0, 0.5) (one valley) and at Γ (one valley, 0.07 eV lower). Here k is in the reciprocal axes of the conventional cell. Valleys with a barrier of under 15 meV between them count as one.", "The values without an axis are for grains of all orientations side by side. In so low a symmetry the axes are the conductivity's principal ones, which are found anew at each doping and temperature. It can conduct under 5% as well along the third as it does at best, so the coefficient there is of little use.", "The highest power factor is sought among the dopings of 10¹⁷ to 10²¹ per cm³ that give the coefficient the carriers' own sign, and leave the Fermi level within 0.5 eV of the gap. At 600 and 900 K it is still rising at one of those limits."]}, "run_times": {"this_property": ["r²SCAN+SOC single point with band energies, 3 runs (12 atoms, 72 k-points): from 7 s (bands at 5 k-points) to 21 s (bands at 89 k-points) on 16 vCPUs (Intel Xeon), summing to 47 s.", "BoltzTraP2, band interpolation and Boltzmann transport (12 atoms, 4 bands, 155 irreducible k-points): 7 s on 4 vCPUs (AMD EPYC).", "BoltzTraP2, band interpolation and search for valleys (12 atoms, 4 bands, 155 irreducible k-points): 3 s on 4 vCPUs (AMD EPYC).", "Together these used 13 vCPU-minutes."]}}